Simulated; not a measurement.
{"molecule": "RuCl2(CO)3", "what": "The cross section and rate for the ionisation of tricarbonyldichlororuthenium by electrons, with its polarisability, in the gas", "formula": "C3Cl2O3Ru", "ligands": {"CO": "carbonyl"}, "about": "Each species is calculated as one molecule in vacuum, in its lowest form found. Molecules are chosen to fill series, and some have never been made.", "series": ["The ions of MCl2(CO)3, in the gas", "The ions of Ru(CO)3X2, in the gas", "The ions of RuClₙ(CO)3, in the gas", "The ions of RuCl2(CO)ₙ, in the gas"], "method": {"structure": "The lowest form found of the neutral, a singlet, from starts that the learned potential OrbMol-v2 proposed. It was relaxed in ωB97X-D3(BJ), in PySCF.", "cross_section": "The binary-encounter-Bethe (BEB) model of Kim and Rudd (Phys. Rev. A 50, 3954), a formula with no fitted constant, on the binding and kinetic energies of Hartree–Fock orbitals from PySCF 2.15.1. Those are in def2-TZVP. The level with the largest share (91%) of the orbital that ωB97X-D3(BJ)'s ion lacks is moved to ωB97M-V's vertical ionisation energy, as is any that lies above that, and the others keep Hartree–Fock's energies, which are often too deep. The rates depend strongly on those levels, so they're rougher than the peak. It's the total over all the ions that a collision gives, but leaves out excitation followed by autoionisation. Orbitals of like energies are listed together. Atoms beyond Ne have that basis uncontracted, and SBKJC core potentials, after Huo and Kim (Chem. Phys. Lett. 319, 576). Ionisation from those cores is left out.", "on_G₀W₀'s_levels": "The same sum, on ωB97X-D3(BJ)'s orbitals in that basis, with their binding energies from PySCF's G₀W₀ (density-fitted, by analytic continuation), and with no level moved. Each estimates a band of the photoelectron spectrum, without spin–orbit coupling, though beyond about 20 eV a real band often breaks up into satellites. Levels that DFT puts deeper than 40 eV only keep DFT's energies, and are marked so. A level's make-up is Löwdin's, in the free atoms' orbitals.", "dipole_and_polarisability": "ωB97M-V without its VV10 term, in PySCF, with all electrons in x2c-TZVPPall and diffuse functions. The polarisability is the electronic part alone, from the dipole in small static fields."}, "checks_against_measurements": ["On 1 measured peak cross section of a transition metal's compound, BEB on Hartree–Fock's levels is off by 0.30 Å² (2.0%), but that is too few to judge. BEB on G₀W₀'s levels is off by 9.7%.", "The rates, and the cross sections away from the peak, aren't checked.", "On 23 measured first photoelectron bands of transition metals' compounds (mostly closed shells), G₀W₀ is off by a mean of 0.25 eV (2.6%) and at most 0.7 eV, which passes the limit of 5% that was set beforehand. Their deeper levels aren't checked.", "On 16 measured polarisabilities (of hydrides, halides, three metallocenes and OsO4), ωB97M-V is off by a mean of 0.31 Å³ (3.6%), which passes the limit of 6% that was set beforehand, as do its trends. It had no case like this one, so this counts as unchecked."], "vertical_ionisation_energy_eV": {"ωB97M-V": 9.77, "PBE0-D3(BJ)": 9.6, "r²SCAN-D4": 9.47, "B2GP-PLYP-D3(BJ)": 9.66}, "Hartree–Fock_orbitals_[binding_eV,kinetic_eV,electrons]": [[10.8, 30.2, 2], [10.9, 35.7, 2, "moved to the ionisation energy"], [11.0, 25.8, 2], [11.5, 29.4, 2], [12.8, 28.8, 4], [14.4, 57.6, 4], [14.8, 53.1, 2], [18.9, 54.7, 6], [19.4, 51.5, 6], [19.9, 51.4, 6], [23.6, 68.8, 6], [28.0, 15.2, 4], [42.9, 78.2, 6], [63.1, 59.8, 6], [90.6, 37.3, 2], [311.5, 436.1, 6], [563.8, 794.4, 6]], "BEB_cross_section_Å²": {"10 eV": 0.0284, "12 eV": 0.603, "15 eV": 2.37, "20 eV": 5.53, "30 eV": 11.1, "50 eV": 16.2, "70 eV": 17.7, "100 eV": 17.7, "200 eV": 14.6, "500 eV": 8.92, "1000 eV": 5.49}, "its_peak": {"eV": 84, "Å²": 17.8}, "BEB_rate_coefficient_for_Maxwellian_electrons_m³_per_s": {"kT = 2 eV": {"value": 3.6e-16, "with_the_methods'_highest_and_lowest_ionisation_energies": [3.6e-16, 3.9e-16]}, "kT = 3 eV": {"value": 3.1e-15, "with_the_methods'_highest_and_lowest_ionisation_energies": [3.1e-15, 3.2e-15]}, "kT = 5 eV": {"value": 2.1e-14, "with_the_methods'_highest_and_lowest_ionisation_energies": [2.1e-14, 2.1e-14]}, "kT = 10 eV": {"value": 1.1e-13, "with_the_methods'_highest_and_lowest_ionisation_energies": [1.1e-13, 1.1e-13]}}, "on_G₀W₀'s_levels": {"G₀W₀_levels_[binding_eV,kinetic_eV,electrons,make-up]": [[9.8, 40.0, 2, "72% Cl 3p, 25% Ru 4d"], [10.0, 33.4, 2, "83% Cl 3p"], [10.3, 26.3, 2, "96% Cl 3p"], [10.6, 34.9, 2, "69% Cl 3p"], [11.8, 31.4, 2, "75% Cl 3p"], [12.0, 34.8, 2, "64% Cl 3p"], [12.3, 51.9, 4, "59% Ru 4d, 25% Cl 3p"], [12.6, 46.2, 2, "52% Ru 4d, 35% Cl 3p"], [17.2, 54.8, 12, "54% O 2p, 26% C 2p"], [17.7, 53.1, 6, "47% O 2p, 31% C 2p"], [20.4, 66.8, 6, "41% O 2p, 25% C 2s"], [23.7, 15.5, 4, "90% Cl 3s"], [36.4, 79.4, 6, "56% O 2s"], [55.9, 60.2, 6, "98% Ru 4p", "DFT's"], [79.3, 37.5, 2, "94% Ru 4s", "DFT's"], [284.7, 435.3, 6, "99% C 1s", "DFT's"], [526.8, 793.7, 6, "100% O 1s", "DFT's"]], "BEB_cross_section_Å²": {"10 eV": 0.0274, "12 eV": 0.962, "15 eV": 3.4, "20 eV": 7.38, "30 eV": 13.9, "50 eV": 19.5, "70 eV": 20.9, "100 eV": 20.7, "200 eV": 16.9, "500 eV": 10.2, "1000 eV": 6.25}, "its_peak": {"eV": 80, "Å²": 21.0}, "BEB_rate_coefficient_for_Maxwellian_electrons_m³_per_s": {"kT = 2 eV": 5.4e-16, "kT = 3 eV": 4.3e-15, "kT = 5 eV": 2.8e-14, "kT = 10 eV": 1.4e-13}, "agreement": "Its first level, at 9.79 eV, is within 1% of ωB97M-V's vertical ionisation energy without its spin–orbit shift. Its peak is 18% above that on Hartree–Fock's levels, and its rate at kT = 3 eV is 40% above theirs."}, "in_ωB97M-V": {"dipole_moment_D": 5.35, "mean_polarisability_Å³": 16.4}, "atoms_in_ωB97X-D3(BJ)_Å": "Ru 0.000 0.000 0.000; Cl -0.200 -1.225 -1.950; Cl -1.216 -1.599 1.143; C 1.680 -0.528 0.493; O 2.706 -0.900 0.790; C 0.741 1.380 -1.122; O 1.174 2.169 -1.803; C -0.157 1.052 1.606; O -0.261 1.645 2.561", "run_times": ["ωB97X-D3(BJ) relaxations of a neutral species, with its vibrations, and its single points in four functionals and with spin–orbit coupling, and its ions at that structure, its Hartree–Fock orbitals and its dipole in small fields, in PySCF (9 atoms): 3,084 s on 8 vCPUs (AMD EPYC).", "ωB97X-D3(BJ) single points of a neutral and its cation, with the neutral's Hartree–Fock orbitals and G0W0 levels, in PySCF (9 atoms): 172 s on 8 vCPUs (Intel Xeon)."]}